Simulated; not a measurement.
{"material": "amorphous SiO₂/largely crystalline HfO₂ with an oxide layer of 75% Ta and 25% Sc", "family": "dipole layers between amorphous silica and largely crystalline hafnia", "design": {"dopant": "Sc", "codopant": "Ta", "share": 75}, "added_cations_1e14_per_cm2": {"Sc": 1.81, "Ta": 5.44}, "method": "Learned potentials made this structure. NEP89 quenched the two films, and PET-MAD relaxed them, and then, with every mass set to 25 u, melted the middle of the stack at 5000 K, held it at 3200 K for 4.5 ps, cooled it to 1400 K in 9 ps and then to 100 K, and relaxed it. r²SCAN at 500 eV (PAW, Γ point, dipole correction) then relaxed it for up to 12 steps, towards 0.12 eV/Å. Atoms tagged 0 stayed where the potentials put them, and those tagged 2 moved as one body. The undoped stacks' and crystalline oxides' values were calculated beforehand in the DFT code, with the same PAW files. A threshold shift is the vacuum step of a blank, which is the same stack with a layer of HfO₂, less this stack's.", "check_against_measurements": "This method missed its check: for six elements, differences between mean shifts were 0.32 V off, where 0.25 was allowed and predicting no change gives 0.44. That supports a large change's direction, and not its size. The other quantities are unchecked. Measured with Sc alone, in other stacks: −0.05 V for a whole film of its oxide, with fixed charge taken out (Adachi et al., ECS Transactions 11(4), 157, 2007).", "limits": "There is no silicon channel, gate metal or fixed charge, and the layer was put at the interface by hand. The potentials have no explicit long-range electrostatics. PET-MAD's energies favour large dipoles more than r²SCAN's do, so it probably exaggerates differences between layers. The slab's free faces can set its gap. The melt's height is fixed by an assumed volume for each oxide, which the added thickness mostly repeats.", "note": "This is one small glass. Its step scatters from glass to glass by 0.6 to 1.2 V, depending on the layer, so only the mean of many is a prediction. A state's shares are as the DFT code divides it among the atoms, and another division would give other shares.", "zero_of_the_shifts": "The blank only adds HfO₂ to HfO₂, which should shift nothing, yet its vacuum step lies 0.26 ± 0.05 V from that of the stack with no layer, for an unknown cause. So the zero of these shifts is unsure by about that much, and those from the blank were mostly more negative than the measured ones. This layer's mean shift is negative from the blank and positive from the stack with no layer, so the calculation doesn't show which way it moves a threshold.", "threshold_shift_of_all_cells_V": {"mean": -0.075, "standard_error": 0.071, "cells": 124, "mean_from_the_stack_with_no_layer": 0.193}, "r2SCAN": {"vacuum_step_hafnia_less_silica_eV": -0.225, "slab_gap_eV": 3.073, "highest_filled_state_shares": {"O": 0.95, "Si": 0.0, "Hf": 0.05, "Sc": 0.0, "Ta": 0.0}, "lowest_empty_state_shares": {"O": 0.35, "Si": 0.01, "Hf": 0.02, "Sc": 0.04, "Ta": 0.58}, "threshold_shift_V": -1.415, "largest_force_left_eV_per_angstrom": 0.077, "dopants": {"Sc": {"effective_coordination_number": 5.01, "oxygen_bond_angstrom": 2.074, "share_of_its_oxygens_on_Si": 0.18, "share_of_its_oxygens_on_Hf": 0.73}, "Ta": {"effective_coordination_number": 5.01, "oxygen_bond_angstrom": 1.937, "share_of_its_oxygens_on_Si": 0.22, "share_of_its_oxygens_on_Hf": 0.74}}, "Si_O_Si_bridges": 43, "oxygens_on_one_Si": 10, "O_O_bonds": 0}, "HSE06_on_that_structure": {"vacuum_step_hafnia_less_silica_eV": -0.236, "slab_gap_eV": 4.139}, "structure_from_the_learned_potentials": {"cell_angstrom": [10.5, 10.5, 29.0], "elements": "O O Si O Si O Si O O O O Si O Si O O Si O O O O O O Si O O O O Si O O O Si Si Si O O Si O O Si O Si O O Si Si O O Si O Si Si O Si Si O O O O O O O O O O O Si O O Si Si O O Hf Hf O O O Hf Hf O O O O Hf Hf O Hf O Hf Hf O O O O O O O Hf Hf O O O O O O O O O Hf Hf O O O Hf Hf O O Hf O Hf O O O O Hf O Hf Hf O Hf Hf O O O O O Hf O Hf O O O O O O O Sc O Ta O Ta O Sc O O O Ta O O Ta O O O Ta Ta O O O", "tags": "00001100111011010101000000110000100001011011001110101111010001100100101011122122111212212221211121221111211112211212122221222111222112221212122111111111111111111111111111", "positions_angstrom": [[2.664, 7.051, 7.241], [5.564, 3.476, 7.712], [6.219, 0.589, 6.742], [2.446, 10.055, 8.652], [4.263, 4.3, 11.475], [6.767, 10.298, 10.417], [6.163, 3.412, 6.211], [1.375, 8.033, 5.208], [1.714, 9.563, 14.098], [6.691, 6.505, 9.681], [6.934, 9.392, 13.194], [8.824, 4.387, 7.03], [0.428, 8.5, 18.118], [8.226, 2.331, 11.956], [7.292, 1.156, 7.854], [0.427, 5.71, 11.358], [5.41, 6.345, 5.718], [4.124, 7.033, 9.623], [6.736, 7.254, 5.409], [0.609, 10.3, 10.197], [0.376, 8.959, 7.459], [8.032, 5.595, 7.709], [9.531, 3.603, 8.27], [0.558, 3.048, 8.292], [3.46, 4.846, 8.29], [6.916, 9.828, 6.008], [5.295, 5.542, 11.591], [7.373, 2.259, 10.559], [0.179, 8.973, 5.861], [4.008, 6.889, 5.024], [3.392, 2.081, 8.312], [5.607, 4.732, 5.394], [1.684, 5.484, 12.387], [7.649, 8.38, 6.2], [3.836, 6.4, 8.168], [9.908, 4.815, 5.889], [5.872, 1.86, 5.745], [10.362, 1.224, 10.293], [5.21, 6.528, 7.317], [1.07, 7.882, 9.798], [8.252, 4.856, 13.723], [7.77, 8.082, 7.81], [5.425, 6.8, 10.589], [9.204, 6.914, 9.733], [9.162, 8.438, 5.562], [3.307, 0.58, 7.69], [7.941, 6.796, 8.755], [9.733, 1.71, 11.72], [10.294, 7.656, 15.39], [0.934, 4.253, 5.783], [2.841, 5.07, 11.341], [4.21, 3.451, 8.576], [7.52, 0.991, 9.506], [4.689, 10.329, 12.278], [1.062, 9.287, 8.954], [6.043, 9.646, 11.758], [0.987, 2.714, 5.162], [4.563, 3.428, 10.155], [1.383, 4.032, 7.313], [1.86, 5.415, 5.15], [4.829, 0.07, 7.438], [0.777, 2.527, 9.819], [9.101, 0.806, 9.384], [2.594, 0.757, 6.235], [7.766, 3.491, 6.23], [8.236, 3.858, 12.457], [0.278, 0.039, 5.354], [2.464, 6.873, 5.621], [7.627, 1.408, 13.166], [0.528, 1.597, 7.543], [10.44, 7.132, 10.722], [1.073, 1.298, 6.014], [6.963, 5.122, 19.167], [4.702, 5.515, 17.845], [4.106, 7.106, 16.645], [2.42, 8.778, 23.555], [0.95, 8.781, 22.162], [4.215, 1.187, 17.874], [8.92, 8.789, 21.955], [2.422, 1.776, 23.555], [9.095, 8.029, 17.202], [4.952, 0.033, 20.357], [5.156, 7.135, 20.376], [1.274, 0.029, 23.976], [7.489, 6.24, 13.391], [2.421, 5.274, 23.553], [10.338, 3.527, 22.44], [1.814, 4.94, 18.96], [7.675, 5.279, 23.539], [3.719, 7.026, 23.925], [5.084, 7.028, 22.449], [0.567, 3.416, 18.512], [3.718, 0.027, 23.93], [2.215, 6.845, 17.004], [8.897, 9.967, 17.807], [10.116, 10.332, 20.27], [8.921, 1.778, 21.957], [1.86, 2.069, 19.153], [0.953, 5.276, 22.156], [5.082, 0.028, 22.452], [8.86, 5.594, 19.801], [4.099, 3.408, 15.889], [7.403, 0.81, 19.254], [8.169, 7.775, 19.043], [3.667, 8.782, 21.969], [4.736, 8.354, 14.926], [2.552, 7.442, 19.846], [0.592, 3.928, 16.477], [8.677, 3.727, 17.472], [6.196, 8.779, 22.156], [5.085, 3.527, 22.449], [8.137, 1.556, 17.596], [9.908, 3.918, 20.068], [6.198, 1.776, 22.163], [4.713, 3.342, 20.236], [10.34, 7.028, 22.438], [8.316, 9.651, 19.842], [8.971, 7.031, 23.907], [6.528, 0.026, 23.974], [7.673, 8.779, 23.541], [8.924, 5.28, 21.954], [4.023, 8.804, 19.786], [1.274, 3.528, 23.976], [8.97, 0.031, 23.918], [3.67, 1.775, 21.969], [6.361, 2.824, 17.301], [0.764, 0.02, 18.615], [7.961, 6.426, 16.347], [7.676, 1.777, 23.545], [10.336, 0.031, 22.442], [3.718, 3.524, 23.925], [3.04, 3.042, 14.235], [3.683, 1.568, 19.837], [6.198, 5.279, 22.155], [6.529, 3.532, 23.97], [1.277, 7.025, 23.971], [10.387, 6.815, 20.282], [8.969, 3.53, 23.91], [6.671, 7.432, 14.712], [3.67, 5.274, 21.969], [5.061, 5.26, 19.725], [0.952, 1.779, 22.16], [6.53, 7.03, 23.969], [6.684, 0.757, 15.882], [7.776, 4.147, 15.142], [7.833, 8.875, 15.578], [1.417, 1.834, 14.109], [10.054, 1.667, 18.184], [3.818, 9.832, 13.946], [4.292, 3.348, 12.774], [0.427, 8.157, 13.753], [4.029, 1.085, 14.832], [1.306, 6.74, 18.742], [10.027, 7.992, 12.065], [6.565, 4.846, 16.939], [9.234, 1.192, 15.562], [1.802, 4.427, 13.585], [5.547, 6.047, 15.578], [9.514, 4.869, 16.183], [9.76, 5.212, 14.265], [2.53, 10.197, 19.518], [0.498, 0.553, 14.99], [9.929, 5.996, 17.861], [1.291, 0.259, 16.586], [4.616, 8.457, 17.91], [5.01, 1.82, 16.397], [7.888, 0.066, 14.512], [1.782, 6.948, 13.182], [9.728, 9.894, 13.937], [5.666, 8.107, 11.461]]}, "structure_after_r2SCAN": {"cell_angstrom": [10.5, 10.5, 29.0], "elements": "O O Si O Si O Si O O O O Si O Si O O Si O O O O O O Si O O O O Si O O O Si Si Si O O Si O O Si O Si O O Si Si O O Si O Si Si O Si Si O O O O O O O O O O O Si O O Si Si O O Hf Hf O O O Hf Hf O O O O Hf Hf O Hf O Hf Hf O O O O O O O Hf Hf O O O O O O O O O Hf Hf O O O Hf Hf O O Hf O Hf O O O O Hf O Hf Hf O Hf Hf O O O O O Hf O Hf O O O O O O O Sc O Ta O Ta O Sc O O O Ta O O Ta O O O Ta Ta O O O", "tags": "00001100111011010101000000110000100001011011001110101111010001100100101011122122111212212221211121221111211112211212122221222111222112221212122111111111111111111111111111", "positions_angstrom": [[2.664, 7.051, 7.241], [5.564, 3.476, 7.712], [6.219, 0.589, 6.742], [2.446, 10.055, 8.652], [4.263, 4.398, 11.414], [6.814, 10.355, 10.288], [6.163, 3.412, 6.211], [1.375, 8.033, 5.208], [1.725, 9.777, 13.857], [6.687, 6.579, 9.691], [7.02, 9.61, 12.984], [8.824, 4.387, 7.03], [0.461, 9.006, 17.725], [8.213, 2.532, 11.796], [7.292, 1.156, 7.854], [0.44, 5.776, 11.262], [5.41, 6.345, 5.718], [4.118, 7.096, 9.591], [6.736, 7.254, 5.409], [0.632, 10.332, 10.221], [0.376, 8.959, 7.459], [8.032, 5.595, 7.709], [9.531, 3.603, 8.27], [0.558, 3.048, 8.292], [3.46, 4.846, 8.29], [6.916, 9.828, 6.008], [5.268, 5.654, 11.57], [7.411, 2.378, 10.385], [0.179, 8.973, 5.861], [4.008, 6.889, 5.024], [3.392, 2.081, 8.312], [5.607, 4.732, 5.394], [1.733, 5.684, 12.253], [7.649, 8.38, 6.2], [3.836, 6.4, 8.168], [9.908, 4.815, 5.889], [5.872, 1.86, 5.745], [10.385, 1.262, 10.289], [5.21, 6.528, 7.317], [1.085, 7.912, 9.755], [8.322, 5.17, 13.376], [7.77, 8.082, 7.81], [5.414, 6.91, 10.575], [9.223, 6.909, 9.66], [9.162, 8.438, 5.562], [3.307, 0.58, 7.69], [7.93, 6.798, 8.745], [9.702, 1.816, 11.666], [10.293, 7.762, 15.166], [0.934, 4.253, 5.783], [2.832, 5.132, 11.205], [4.21, 3.451, 8.576], [7.576, 1.047, 9.45], [4.734, 10.572, 12.057], [1.054, 9.322, 8.95], [6.059, 9.793, 11.627], [0.987, 2.714, 5.162], [4.595, 3.468, 10.142], [1.383, 4.032, 7.313], [1.86, 5.415, 5.15], [4.829, 0.07, 7.438], [0.819, 2.547, 9.809], [9.155, 0.831, 9.345], [2.594, 0.757, 6.235], [7.766, 3.491, 6.23], [8.274, 4.09, 12.173], [0.278, 0.039, 5.354], [2.464, 6.873, 5.621], [7.499, 1.678, 12.972], [0.528, 1.597, 7.543], [10.432, 7.182, 10.649], [1.073, 1.298, 6.014], [7.055, 5.609, 18.803], [4.781, 5.992, 17.525], [4.172, 7.538, 16.312], [2.496, 9.327, 23.178], [1.025, 9.33, 21.785], [4.379, 1.538, 17.628], [8.996, 9.338, 21.578], [2.498, 2.325, 23.178], [9.083, 8.462, 16.934], [5.037, 0.552, 19.996], [5.229, 7.685, 20.001], [1.35, 0.578, 23.599], [7.544, 6.544, 13.04], [2.497, 5.823, 23.176], [10.413, 4.077, 22.063], [1.86, 5.467, 18.569], [7.75, 5.829, 23.162], [3.795, 7.576, 23.548], [5.16, 7.578, 22.073], [0.648, 3.915, 18.132], [3.794, 0.576, 23.553], [2.273, 7.369, 16.627], [8.894, 10.433, 17.471], [10.19, 10.845, 19.89], [8.996, 2.328, 21.58], [1.987, 2.595, 18.704], [1.028, 5.826, 21.78], [5.158, 0.577, 22.075], [8.949, 6.07, 19.453], [4.128, 3.737, 15.749], [7.546, 1.371, 18.972], [8.212, 8.252, 18.749], [3.742, 9.331, 21.592], [4.794, 8.717, 14.609], [2.611, 7.983, 19.477], [0.69, 4.44, 16.103], [8.816, 4.215, 17.131], [6.272, 9.329, 21.779], [5.161, 4.077, 22.072], [8.24, 2.024, 17.28], [10.026, 4.413, 19.722], [6.274, 2.326, 21.786], [4.793, 3.876, 19.863], [10.415, 7.578, 22.061], [8.381, 10.163, 19.522], [9.047, 7.581, 23.531], [6.604, 0.576, 23.597], [7.749, 9.329, 23.164], [9.0, 5.83, 21.578], [4.088, 9.34, 19.402], [1.35, 4.078, 23.599], [9.045, 0.58, 23.541], [3.746, 2.324, 21.592], [6.489, 3.252, 16.953], [0.861, 0.508, 18.26], [7.962, 6.819, 16.028], [7.752, 2.326, 23.168], [10.412, 0.58, 22.065], [3.794, 4.073, 23.548], [3.022, 3.31, 14.16], [3.76, 2.107, 19.504], [6.274, 5.829, 21.778], [6.605, 4.081, 23.594], [1.352, 7.575, 23.594], [10.462, 7.337, 19.905], [9.045, 4.079, 23.534], [6.728, 7.741, 14.374], [3.746, 5.824, 21.592], [5.173, 5.794, 19.397], [1.028, 2.329, 21.783], [6.606, 7.58, 23.592], [6.798, 1.108, 15.657], [7.89, 4.54, 14.831], [7.821, 9.202, 15.344], [1.497, 2.066, 13.65], [10.168, 2.137, 17.794], [3.815, 10.166, 13.711], [4.306, 3.493, 12.733], [0.447, 8.335, 13.553], [4.078, 1.387, 14.658], [1.37, 7.266, 18.378], [9.983, 8.103, 11.924], [6.63, 5.267, 16.619], [9.326, 1.536, 15.166], [1.895, 4.768, 13.544], [5.568, 6.385, 15.211], [9.602, 5.378, 15.814], [9.838, 5.567, 13.847], [2.585, 10.734, 19.219], [0.58, 0.837, 14.617], [9.974, 6.492, 17.537], [1.391, 0.728, 16.221], [4.669, 8.943, 17.529], [5.123, 2.176, 16.144], [7.95, 0.367, 14.304], [1.849, 7.217, 12.884], [9.763, 10.065, 13.748], [5.622, 8.244, 11.419]]}, "run_times": ["melt and quench of 2 cells with the learned potential PET-MAD, 64 runs (170 atoms): 2,195 to 5,505 s each on 4 vCPUs (AMD EPYC, Intel Xeon).", "r²SCAN relaxation, 126 runs (170 atoms): 146 to 971 s each on 16 vCPUs (AMD EPYC, Intel Xeon).", "HSE06 single point, 4 runs (170 atoms): 446 to 531 s each on 16 vCPUs (AMD EPYC)."]}